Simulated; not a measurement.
{"fragment": "SiHF3", "formula": "SiHF3", "face": "hexagonal MoSi₂(10-11)", "about": "Part of a network of reactions for the thermal atomic layer deposition of MoSi2 on itself. The slab was cut from the crystal at rev-vdW-DF2's lattice (a = 4.612, c = 6.600 Å), and is 6.8 Å thick, with its lowest 45% of atoms held and Si outermost. In rev-vdW-DF2 it had the lowest surface energy, by only 0.7%, of 24 endings of 6 low-index faces that aren't polar, each in its smallest cell, at chemical potentials midway between those of the film's equilibria with its two neighbouring solids. In rev-vdW-DF2's tests of this slab with Cl, CO and an adatom, a finer k-mesh than the energies' moved an energy of adsorption by up to 0.02 eV (1.5%), a wider cell (where the site was the same) by 0.02 eV (1.3%), and more held layers by 0.03 eV (2.0%), where the percentages are of those energies' mean size. The solid MoSi2 of a cycle's reactions is the usual form, against which this one's static energy is +0.028 eV an atom in rev-vdW-DF2. The film is taken to be this form of the crystal, though it may grow in another, or be amorphous.", "method": "Plane-wave PAW DFT. rev-vdW-DF2 made the structures and vibrations, from starts that learned potentials proposed, and r²SCAN+rVV10, optB88-vdW and RPBE are single points on those structures. optB88-vdW is close kin to rev-vdW-DF2, so their agreement shows little, and RPBE has no dispersion, so it binds large fragments too weakly. A star marks what is adsorbed. Each fragment is alone in its cell on a clean face, where a film that grows is crowded and rough. Energies are electronic, with no zero-point energy unless they say so. The slab is Mo18Si42, with its lowest 27 atoms held, in a cell of 1.07 nm² by 25 Å, with a dipole correction. Its k-mesh is 2×2 shifted for structures and 3×3 for energies, which are extrapolated from a Gaussian smearing of 0.2 eV. Each energy had a search for lower electronic states. rev-vdW-DF2's also tested for a magnet, and the other methods have spin only where it found one. Free molecules and solids were relaxed in rev-vdW-DF2 too, in cells and meshes of their own, and each method has one cutoff for them and the slab. Atoms count as bonded within 1.22 times the sum of their covalent radii plus 0.1 Å, and hollows of different stacking aren't told apart. Wavenumbers are with the slab held still, so by the reduced mass the stretch of a bond to one of its atoms is too low, by up to about half where that atom is much the lighter.", "search": "The learned potential PET-MAD relaxed 112 starts, which were made by bringing the free molecule down onto the face, so a form that lies behind a barrier isn't among them. It then tried 64 changes to the lowest. Another learned potential relaxed 144 more starts. DFT relaxed 5 of the proposed structures.", "known_errors": ["Against 9 binding energies of H, O and small molecules on Ru, Rh and Ir, derived from measurements, the mean absolute error was 0.33 eV (29% of the mean size) in rev-vdW-DF2, 0.49 (43%) in r²SCAN+rVV10, 0.33 (29%) in optB88-vdW and 0.29 (25%) in RPBE. In rev-vdW-DF2, all of them were too strong. RPBE's error is mostly that of NH₃ and two alkanes, which it binds too weakly or not at all. In rev-vdW-DF2, 7 differences between them of over 0.2 eV (0.61 on average) were 25% off, and 100% had the right sign. So rev-vdW-DF2 missed our pass mark (0.2 eV and 25%, with differences under 50% off and 85% right in sign). Trends between faces are barely tested. No measured case had a halogen, a precursor or a large ligand, or was on Mo or a compound.", "A random 75 early fragments were searched again, about three times as hard and from another seed. In rev-vdW-DF2 that found a state over 0.1 eV lower (3% of a mean formation energy) in 6 of them, by at most 0.8 eV. The larger ones among them had had about 50 to 65 starts on PET-MAD, where later ones have 112."], "adsorption_energy_eV": {"reaction": "SiHF3(g) → SiHF3*", "rev-vdW-DF2": -0.24, "r²SCAN+rVV10": -0.27, "optB88-vdW": -0.31, "RPBE": 0.07, "range": "0.38 eV, 171% of their mean size (0.07 eV without RPBE)", "signs": "differ, but only by RPBE's"}, "formation_energy_eV": {"reaction": "3 HF(g) + SiH4(g) → SiHF3* + 3 H2(g)", "rev-vdW-DF2": -4.15, "r²SCAN+rVV10": -4.42, "optB88-vdW": -4.38, "RPBE": -3.45, "range": "0.97 eV, 24% of their mean size (0.27 eV without RPBE)", "signs": "agree"}, "desorption": {"about": "Whole, by detailed balance with an ideal gas, assuming that every collision sticks with no barrier, on 15 sites a nm². It may react sooner. The adsorbate's atoms vibrate harmonically on a rigid slab, with imaginary modes and those under 50 cm⁻¹ raised to that, which understates the entropy of what is loosely bound.", "°C": [200, 300, 400], "rev-vdW-DF2_zero_point_change_on_adsorbing_eV": 0.02, "free_energy_of_adsorption_at_10_Pa_eV": {"rev-vdW-DF2": [0.86, 1.07, 1.28], "r²SCAN+rVV10": [0.83, 1.04, 1.25], "optB88-vdW": [0.79, 1.0, 1.21]}, "log10_rate_constant_per_s": {"rev-vdW-DF2": [13.1, 13.3, 13.5], "r²SCAN+rVV10": [12.8, 13.1, 13.2], "optB88-vdW": [12.3, 12.7, 12.9], "range": [0.8, 0.6, 0.6]}, "unbound_at_this_structure_or_too_weakly_bound_for_a_rate_in": ["RPBE"]}, "in_rev-vdW-DF2": {"bonded": "no bond to the slab", "bonds_to_the_slab_Å": "none, and the nearest contact is 3.32 Å", "own_bonds_Å": {"F1–Si2": 1.58, "Si2–H3": 1.47, "Si2–F4": 1.59, "Si2–F5": 1.59}, "bader_charge_e": -0.04, "bader_charges_e": {"F1": -0.84, "Si2": 3.15, "H3": -0.64, "F4": -0.86, "F5": -0.86}, "work_function_eV": {"clean": 5.07, "with_it": 5.13}, "largest_move_of_a_slab_atom_Å": 0.01, "wavenumbers_cm-1": "13 16 27 37 40 47 288 291 396 797 799 806 933 950 2295", "poses_and_their_eV_above_it_on_the_structures_mesh": [["no bond to the slab", 0.0], ["no bond to the slab", 0.02]], "structure_Å": "F1 0.00 0.00 4.79; Si2 -0.14 0.28 3.24; H3 -1.15 1.31 2.98; F4 1.28 0.72 2.69; F5 -0.53 -1.09 2.53"}, "run_times": ["a search for a fragment's poses with the learned potential PET-MAD (65 atoms): 302 s on 16 vCPUs (AMD EPYC).", "relaxations with a learned potential, and not DFT (65 atoms): 14 s on one shared H100.", "rev-vdW-DF2 relaxation of a slab, 6 runs (60 to 65 atoms): 35 to 340 s each on 16 vCPUs (AMD EPYC, Intel Xeon).", "rev-vdW-DF2 single point on a slab, with a search for lower electronic states, 3 runs (60 to 65 atoms): 21 to 282 s each on 16 vCPUs (AMD EPYC, Intel Xeon).", "r²SCAN+rVV10 single point on a slab, with a search for lower electronic states, 2 runs (60 to 65 atoms): 79 to 94 s each on 16 vCPUs (AMD EPYC, Intel Xeon).", "optB88-vdW single point on a slab, with a search for lower electronic states, 2 runs (60 to 65 atoms): 26 to 38 s each on 16 vCPUs (AMD EPYC, Intel Xeon).", "RPBE single point on a slab, with a search for lower electronic states, 2 runs (60 to 65 atoms): 24 to 33 s each on 16 vCPUs (AMD EPYC, Intel Xeon).", "rev-vdW-DF2 force constants of an adsorbate by finite differences in the DFT code (65 atoms): 224 s on 16 vCPUs (AMD EPYC)."]}